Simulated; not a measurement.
{"material": "Ta₂C on InGaP₂(110)", "family": "metallic compounds on III–V and II–VI semiconductors", "design": {"semiconductor": "InGaP2", "face": "(110)", "contact": "Ta2C"}, "name": "Ta₂C on InGaP₂(110)", "semiconductor": "InGaP2", "semiconductor_face": "(110)", "contact": "Ta2C", "contact_structure": "relaxed from COD 8101059", "contact_space_group": "P-3m1", "spin": "none, so any magnetic order is left out", "terminating_element": null, "segregated_element": null, "method": "Periodic cells of alternating semiconductor and contact, each with two interfaces and its own orientation of the contact, which takes the strain. The learned potential PET-MAD chose each cell's endings and arrangement. Our DFT code then relaxed all but the semiconductor's middle in r²SCAN (PAW, 480 eV). A barrier joins r²SCAN's Fermi level to the bulk's HSE06 band edges through the electrostatic potential in that middle, with spin–orbit coupling in the valence edge. It and the interface energy are means of the cell's two interfaces. The interface energy is against the bulk semiconductor and the strained contact, whose strain energy is the learned potential's, at the chemical potentials given, which are in the middle of any range that is left free, and against the pure element for any added atoms. That with no reservoir has each cell at the potentials that favour it least, of those that the two crystals allow with the difference between the two mixed elements held as given. A relaxation has settled once its forces are under 0.12 eV/Å and the next step promises under 0.03 eV, or once they are under 0.35 eV/Å and two steps have gained under 0.03 eV.", "check_against_measurements": {"summary": "This method failed its comparison with measurements on such contacts. Against 47 published barriers of cleanly laid contacts on III–V crystals, nearly all pure metals and two on an antimony-covered face, it was 0.30 eV off (root mean square), and 0.19 eV too low on average. The difference between two contacts on one crystal was 0.22 eV off, which is worse than the 0.17 eV of predicting none, though the difference between two semiconductors under one metal did beat that. These compounds, the ordered alloys and interface energies are unchecked. So these values are this method's, and aren't known to be a real contact's.", "properties": {}}, "notes": ["every interface is clean and at 0 K; the search lets the outer 3 to 4 Å of each crystal mix, which for a reactive metal can take up most or all of the contact, as that may be only 11 Å thick", "the search is short and can miss the lowest arrangement, and the barriers have no image lowering or band bending", "the k-mesh is shifted to leave out the zone's centre, so states at a band's very edge aren't sampled; a negative barrier means that the Fermi level lies in the band, and its size is rough", "VASP supplied the band edges' small steps from the k-mesh to the true extrema, and the spin–orbit shift", "the two mixed elements' chemical potentials differ as the energies of formation of InP and GaP do, or as nearly as the contact allows", "InGaP₂ is an ordered crystal, which stands for the alloy with equal parts"], "caution": "Some of these results are doubtful; see the notes after them.", "electron_barrier_eV": 0.61, "hole_barrier_eV": 1.13, "hse06_band_gap_eV": 1.73, "interface_energy_J_per_m2": 0.94, "interface_energy_with_no_reservoir_J_per_m2": 1.17, "values_are": "means over the cells", "cells_without_a_result": 0, "barrier_standard_error_eV": 0.13, "barrier_standard_error_is": "from these cells' scatter", "chemical_potentials_against_the_elements_eV": {"In": -0.35, "Ga": -0.64, "P": -0.35, "Ta": -0.55, "C": -1.1}, "cells": [{"contact_face": "(10-11)", "contact_strains_percent": [2.9, 1.5], "area_angstrom2": 91.5, "formula": "C25Ga25In27P57Ta60", "electron_barrier_eV": 0.94, "hole_barrier_eV": 0.8, "interface_energy_J_per_m2": 1.18, "rough_electron_barriers_at_the_semiconductors_upper_and_lower_faces_from_the_field_in_its_middle_eV": [0.84, 1.03], "k_mesh": [4, 4, 1], "largest_force_eV_per_angstrom": 0.11, "relaxation_settled": true, "thickest_mixed_layer_angstrom": 0.0, "contact_atoms": 85, "contact_atoms_over_3.6_angstrom_from_the_semiconductors": 47, "structure_from_the_learned_potential": {"lattice_angstrom": [[8.004, 5.714, 0.0], [-8.004, 5.714, 0.0], [1.766, -3.787, 40.464]], "species": ["Ta", "Ta", "Ta", "Ta", "Ta", "Ta", "Ta", "Ta", "Ta", "Ta", "C", "C", "C", "C", "C", "Ta", "Ta", "Ta", "Ta", "Ta", "Ta", "Ta", "Ta", "Ta", "Ta", "P", "P", "P", "P", "P", "P", "P", "P", "Ga", "Ga", "In", "In", "P", "P", "In", "In", "P", "P", "P", "P", "Ga", "Ga", "Ga", "Ga", "In", "In", "In", "In", "P", "P", "P", "P", "Ga", "P", "Ga", "P", "Ga", "P", "Ga", "P", "P", "In", "P", "In", "P", "In", "P", "In", "Ga", "P", "Ga", "P", "Ga", "P", "Ga", "P", "P", "In", "P", "In", "P", "In", "P", "In", "Ga", "P", "Ga", "P", "Ga", "P", "Ga", "P", "P", "In", "P", "In", "P", "In", "P", "In", "Ga", "P", "Ga", "P", "Ga", "P", "Ga", "P", "P", "P", "P", "In", "In", "In", "P", "In", "Ga", "Ga", "In", "Ga", "In", "In", "P", "P", "P", "P", "P", "P", "P", "Ta", "Ta", "Ta", "Ta", "Ta", "Ta", "Ta", "Ta", "Ta", "Ta", "C", "C", "C", "C", "C", "Ta", "Ta", "Ta", "Ta", "Ta", "Ta", "Ta", "Ta", "Ta", "Ta", "C", "C", "C", "C", "C", "Ta", "Ta", "Ta", "Ta", "Ta", "Ta", "Ta", "Ta", "Ta", "Ta", "C", "C", "C", "C", "C", "Ta", "Ta", "Ta", "Ta", "Ta", "Ta", "Ta", "Ta", "Ta", "Ta", "C", "C", "C", "C", "C"], "cartesian_positions_angstrom": [[0.6, 3.909, -18.479], [-1.01, 9.635, -18.455], [-2.633, 3.915, -18.441], [3.798, 3.928, -18.444], [2.207, 9.625, -18.418], [-5.8, 7.004, -17.996], [0.594, 7.025, -17.966], [-1.006, 1.288, -17.96], [-2.621, 7.016, -17.95], [3.79, 7.018, -17.914], [-2.615, 9.017, -17.118], [-1.003, 3.252, -17.118], [2.202, 3.262, -17.121], [0.611, 8.984, -17.073], [-4.22, 3.301, -17.057], [-0.996, 5.225, -16.326], [0.632, 10.961, -16.241], [2.167, 5.222, -16.172], [5.42, 5.217, -16.127], [-4.272, 5.197, -16.023], [-1.03, 8.44, -15.716], [0.637, 2.723, -15.714], [-2.62, 2.718, -15.679], [-4.23, 8.4, -15.66], [2.2, 8.414, -15.548], [-2.563, 6.622, -15.129], [3.796, 6.643, -15.088], [-0.955, 1.013, -14.958], [0.523, 6.689, -14.951], [-5.89, 6.64, -14.784], [-2.648, 9.522, -14.024], [2.303, 3.974, -14.009], [-4.017, 3.855, -13.926], [-0.184, 4.596, -13.861], [-0.265, 10.343, -13.825], [1.831, 8.24, -12.498], [1.455, 2.134, -12.377], [-0.296, 4.079, -11.643], [-0.04, 9.896, -11.594], [-2.845, 3.659, -11.479], [-2.639, 9.344, -11.438], [2.129, 6.916, -10.246], [5.937, 7.111, -10.142], [-2.054, 7.095, -10.132], [-5.882, 6.958, -10.068], [0.001, 5.78, -10.033], [0.018, 11.53, -9.915], [4.143, 5.573, -9.964], [-3.896, 5.598, -9.905], [2.01, 8.502, -8.122], [2.007, 2.862, -8.048], [-1.98, 2.825, -8.027], [-1.991, 8.533, -8.015], [0.001, 4.448, -8.022], [0.006, 10.118, -7.991], [4.016, 4.387, -7.932], [-4.0, 4.358, -7.915], [-4.002, 5.714, -6.003], [2.001, 7.021, -6.003], [8.004, 5.714, -6.003], [-2.001, 7.021, -6.003], [0.0, 5.714, -6.003], [6.003, 7.021, -6.003], [4.002, 5.714, -6.003], [-6.003, 7.021, -6.003], [-4.002, 4.406, -4.002], [2.001, 8.57, -4.002], [0.0, 10.119, -4.002], [-2.001, 8.57, -4.002], [0.0, 4.406, -4.002], [-2.001, 2.857, -4.002], [4.002, 4.406, -4.002], [2.001, 2.857, -4.002], [-4.002, 5.714, -2.001], [2.001, 7.021, -2.001], [8.004, 5.714, -2.001], [-2.001, 7.021, -2.001], [0.0, 5.714, -2.001], [6.003, 7.021, -2.001], [4.002, 5.714, -2.001], [-6.003, 7.021, -2.001], [-4.002, 4.406, 0.0], [2.001, 8.57, 0.0], [0.0, 10.119, 0.0], [-2.001, 8.57, 0.0], [0.0, 4.406, 0.0], [-2.001, 2.857, 0.0], [4.002, 4.406, 0.0], [2.001, 2.857, 0.0], [-4.002, 5.714, 2.001], [2.001, 7.021, 2.001], [8.004, 5.714, 2.001], [-2.001, 7.021, 2.001], [0.0, 5.714, 2.001], [6.003, 7.021, 2.001], [4.002, 5.714, 2.001], [-6.003, 7.021, 2.001], [-4.002, 4.406, 4.002], [2.001, 8.57, 4.002], [0.0, 10.119, 4.002], [-2.001, 8.57, 4.002], [0.0, 4.406, 4.002], [-2.001, 2.857, 4.002], [4.002, 4.406, 4.002], [2.001, 2.857, 4.002], [-4.002, 5.714, 6.003], [2.001, 7.021, 6.003], [8.004, 5.714, 6.003], [-2.001, 7.021, 6.003], [0.0, 5.714, 6.003], [6.003, 7.021, 6.003], [4.002, 5.714, 6.003], [-6.003, 7.021, 6.003], [-4.061, 4.232, 7.836], [0.117, 4.478, 8.015], [3.921, 4.603, 8.069], [-2.113, 8.542, 8.052], [2.007, 2.748, 8.06], [-1.884, 2.871, 8.073], [-0.037, 10.036, 8.146], [1.903, 8.327, 8.202], [1.85, 5.754, 9.295], [-3.89, 5.394, 9.797], [5.101, 6.56, 9.746], [-0.034, 10.354, 10.551], [-2.361, 7.61, 10.67], [2.331, 1.951, 10.722], [-2.043, 4.853, 11.115], [-5.684, 4.798, 11.164], [2.074, 4.443, 11.332], [5.466, 4.386, 11.309], [0.696, 7.894, 12.018], [3.961, 7.911, 12.039], [-0.76, 2.159, 12.177], [-7.198, 6.107, 12.775], [-0.872, 6.17, 12.832], [-4.029, 6.122, 12.717], [5.542, 6.217, 12.88], [2.333, 6.251, 12.893], [3.901, 3.557, 13.079], [-0.894, 9.364, 13.123], [-2.43, 3.632, 13.256], [2.364, 9.323, 13.295], [0.779, 3.643, 13.314], [3.944, 5.485, 14.155], [7.163, 5.516, 14.164], [-5.614, 5.6, 14.168], [-2.464, 5.61, 14.176], [0.746, 5.572, 14.214], [-0.837, 1.812, 15.036], [-2.457, 7.591, 15.044], [3.956, 7.534, 15.064], [2.365, 1.853, 15.049], [0.731, 7.569, 15.072], [0.755, 10.636, 15.518], [5.548, 4.892, 15.519], [-4.04, 4.941, 15.528], [-0.865, 4.938, 15.55], [2.364, 4.913, 15.548], [2.35, 6.902, 16.458], [-0.854, 6.925, 16.461], [5.561, 6.885, 16.448], [0.76, 1.187, 16.447], [-4.046, 6.924, 16.454], [0.748, 3.162, 17.38], [-2.445, 3.157, 17.374], [3.955, 3.169, 17.407], [-0.845, 8.888, 17.405], [2.357, 8.881, 17.378], [0.756, 6.265, 17.85], [-2.449, 6.274, 17.845], [3.957, 6.252, 17.845], [7.16, 6.254, 17.84], [-5.648, 6.268, 17.846], [3.958, 8.233, 18.768], [0.762, 8.239, 18.78], [-0.841, 2.521, 18.773], [2.348, 2.526, 18.785], [-2.446, 8.244, 18.79], [2.356, 4.505, 19.707], [-0.847, 4.502, 19.701], [5.559, 4.507, 19.724], [0.756, 10.215, 19.706], [-4.042, 4.503, 19.687], [2.36, 7.593, 20.161], [-0.844, 7.604, 20.171], [-2.443, 1.882, 20.152], [0.751, 1.886, 20.177], [-4.047, 7.605, 20.176], [-2.444, 3.858, 21.089], [2.363, 9.562, 21.089], [0.754, 3.863, 21.103], [3.964, 3.858, 21.118], [-0.846, 9.565, 21.115]]}, "structure_relaxed_in_r2scan": {"lattice_angstrom": [[8.004, 5.714, 0.0], [-8.004, 5.714, 0.0], [1.758, -3.791, 40.449]], "species": ["Ta", "Ta", "Ta", "Ta", "Ta", "Ta", "Ta", "Ta", "Ta", "Ta", "C", "C", "C", "C", "C", "Ta", "Ta", "Ta", "Ta", "Ta", "Ta", "Ta", "Ta", "Ta", "Ta", "P", "P", "P", "P", "P", "P", "P", "P", "Ga", "Ga", "In", "In", "P", "P", "In", "In", "P", "P", "P", "P", "Ga", "Ga", "Ga", "Ga", "In", "In", "In", "In", "P", "P", "P", "P", "Ga", "P", "Ga", "P", "Ga", "P", "Ga", "P", "P", "In", "P", "In", "P", "In", "P", "In", "Ga", "P", "Ga", "P", "Ga", "P", "Ga", "P", "P", "In", "P", "In", "P", "In", "P", "In", "Ga", "P", "Ga", "P", "Ga", "P", "Ga", "P", "P", "In", "P", "In", "P", "In", "P", "In", "Ga", "P", "Ga", "P", "Ga", "P", "Ga", "P", "P", "P", "P", "In", "In", "In", "P", "In", "Ga", "Ga", "In", "Ga", "In", "In", "P", "P", "P", "P", "P", "P", "P", "Ta", "Ta", "Ta", "Ta", "Ta", "Ta", "Ta", "Ta", "Ta", "Ta", "C", "C", "C", "C", "C", "Ta", "Ta", "Ta", "Ta", "Ta", "Ta", "Ta", "Ta", "Ta", "Ta", "C", "C", "C", "C", "C", "Ta", "Ta", "Ta", "Ta", "Ta", "Ta", "Ta", "Ta", "Ta", "Ta", "C", "C", "C", "C", "C", "Ta", "Ta", "Ta", "Ta", "Ta", "Ta", "Ta", "Ta", "Ta", "Ta", "C", "C", "C", "C", "C"], "cartesian_positions_angstrom": [[0.594, 3.9, -18.415], [-1.015, 9.624, -18.416], [-2.628, 3.893, -18.399], [3.796, 3.902, -18.407], [2.203, 9.601, -18.393], [-5.807, 6.996, -17.968], [0.595, 7.003, -17.952], [-1.005, 1.278, -17.935], [-2.633, 6.992, -17.933], [3.787, 6.99, -17.935], [-2.636, 9.007, -17.096], [-1.009, 3.238, -17.077], [2.204, 3.249, -17.081], [0.604, 8.955, -17.068], [-4.221, 3.246, -17.044], [-0.997, 5.25, -16.308], [0.624, 10.972, -16.261], [2.217, 5.254, -16.161], [5.358, 5.25, -16.09], [-4.275, 5.218, -16.047], [-1.045, 8.432, -15.7], [0.619, 2.718, -15.638], [-2.641, 2.68, -15.638], [-4.243, 8.391, -15.617], [2.21, 8.399, -15.554], [-2.573, 6.6, -15.026], [3.768, 6.615, -14.784], [-0.961, 1.003, -14.868], [0.547, 6.702, -14.884], [-5.889, 6.598, -14.77], [-2.634, 9.565, -14.016], [2.297, 3.988, -13.992], [-4.004, 3.934, -13.951], [-0.134, 4.669, -13.84], [-0.263, 10.295, -13.846], [1.933, 8.208, -12.486], [1.293, 2.127, -12.391], [-0.375, 4.102, -11.658], [0.028, 9.875, -11.633], [-2.898, 3.632, -11.476], [-2.586, 9.33, -11.414], [2.117, 6.883, -10.238], [5.932, 7.102, -10.16], [-2.058, 7.084, -10.132], [-5.911, 6.973, -10.101], [-0.014, 5.762, -10.017], [0.019, 11.511, -9.932], [4.143, 5.546, -9.972], [-3.928, 5.598, -9.928], [2.009, 8.489, -8.134], [1.998, 2.858, -8.059], [-1.994, 2.822, -8.041], [-1.997, 8.532, -8.022], [-0.008, 4.434, -8.008], [0.006, 10.112, -7.994], [4.009, 4.379, -7.923], [-4.014, 4.363, -7.921], [-4.002, 5.714, -6.003], [2.001, 7.021, -6.003], [8.004, 5.714, -6.003], [-2.001, 7.021, -6.003], [0.0, 5.714, -6.003], [6.003, 7.021, -6.003], [4.002, 5.714, -6.003], [-6.003, 7.021, -6.003], [-4.002, 4.406, -4.002], [2.001, 8.57, -4.002], [0.0, 10.119, -4.002], [-2.001, 8.57, -4.002], [0.0, 4.406, -4.002], [-2.001, 2.857, -4.002], [4.002, 4.406, -4.002], [2.001, 2.857, -4.002], [-4.002, 5.714, -2.001], [2.001, 7.021, -2.001], [8.004, 5.714, -2.001], [-2.001, 7.021, -2.001], [0.0, 5.714, -2.001], [6.003, 7.021, -2.001], [4.002, 5.714, -2.001], [-6.003, 7.021, -2.001], [-4.002, 4.406, 0.0], [2.001, 8.57, 0.0], [0.0, 10.119, 0.0], [-2.001, 8.57, 0.0], [0.0, 4.406, 0.0], [-2.001, 2.857, 0.0], [4.002, 4.406, 0.0], [2.001, 2.857, 0.0], [-4.002, 5.714, 2.001], [2.001, 7.021, 2.001], [8.004, 5.714, 2.001], [-2.001, 7.021, 2.001], [0.0, 5.714, 2.001], [6.003, 7.021, 2.001], [4.002, 5.714, 2.001], [-6.003, 7.021, 2.001], [-4.002, 4.406, 4.002], [2.001, 8.57, 4.002], [0.0, 10.119, 4.002], [-2.001, 8.57, 4.002], [0.0, 4.406, 4.002], [-2.001, 2.857, 4.002], [4.002, 4.406, 4.002], [2.001, 2.857, 4.002], [-4.002, 5.714, 6.003], [2.001, 7.021, 6.003], [8.004, 5.714, 6.003], [-2.001, 7.021, 6.003], [0.0, 5.714, 6.003], [6.003, 7.021, 6.003], [4.002, 5.714, 6.003], [-6.003, 7.021, 6.003], [-4.043, 4.205, 7.82], [0.081, 4.475, 8.015], [3.951, 4.608, 8.079], [-2.089, 8.552, 8.062], [2.003, 2.782, 8.068], [-1.879, 2.844, 8.082], [0.002, 10.016, 8.114], [1.922, 8.314, 8.189], [1.67, 5.822, 9.367], [-3.906, 5.407, 9.755], [5.073, 6.524, 9.704], [0.048, 10.183, 10.547], [-2.45, 7.642, 10.699], [2.364, 2.007, 10.746], [-2.078, 4.945, 11.147], [-5.678, 4.889, 11.194], [2.026, 4.494, 11.4], [5.512, 4.451, 11.357], [0.638, 7.988, 11.696], [3.967, 7.927, 11.824], [-0.731, 2.194, 12.15], [-7.237, 6.124, 12.811], [-0.831, 6.266, 12.86], [-4.028, 6.173, 12.771], [5.498, 6.291, 12.931], [2.313, 6.369, 12.935], [3.9, 3.619, 13.092], [-0.851, 9.347, 13.188], [-2.453, 3.638, 13.197], [2.355, 9.293, 13.258], [0.757, 3.662, 13.414], [3.925, 5.544, 14.199], [7.144, 5.54, 14.192], [-5.629, 5.584, 14.179], [-2.453, 5.617, 14.189], [0.734, 5.644, 14.245], [-0.851, 1.832, 15.076], [-2.463, 7.61, 15.077], [3.953, 7.574, 15.167], [2.354, 1.865, 15.058], [0.738, 7.588, 15.198], [0.747, 10.639, 15.516], [5.532, 4.903, 15.536], [-4.053, 4.944, 15.524], [-0.882, 4.959, 15.561], [2.362, 4.941, 15.564], [2.352, 6.912, 16.521], [-0.879, 6.927, 16.504], [5.56, 6.895, 16.494], [0.754, 1.186, 16.467], [-4.065, 6.917, 16.469], [0.743, 3.16, 17.398], [-2.447, 3.171, 17.421], [3.941, 3.164, 17.419], [-0.861, 8.894, 17.442], [2.35, 8.9, 17.441], [0.745, 6.256, 17.886], [-2.467, 6.264, 17.861], [3.952, 6.256, 17.884], [7.154, 6.25, 17.856], [-5.665, 6.258, 17.852], [3.954, 8.231, 18.806], [0.748, 8.234, 18.813], [-0.846, 2.511, 18.795], [2.336, 2.513, 18.794], [-2.464, 8.231, 18.8], [2.346, 4.49, 19.723], [-0.855, 4.49, 19.723], [5.549, 4.494, 19.736], [0.745, 10.21, 19.739], [-4.053, 4.497, 19.719], [2.35, 7.587, 20.187], [-0.854, 7.592, 20.176], [-2.447, 1.866, 20.173], [0.744, 1.875, 20.185], [-4.063, 7.589, 20.173], [-2.452, 3.85, 21.112], [2.349, 9.56, 21.116], [0.742, 3.85, 21.12], [3.95, 3.846, 21.109], [-0.855, 9.558, 21.117]]}}, {"contact_face": "(0001)", "contact_strains_percent": [3.2, -3.8], "area_angstrom2": 91.5, "formula": "C33Ga32In28P63Ta66", "electron_barrier_eV": 0.37, "hole_barrier_eV": 1.36, "interface_energy_J_per_m2": 0.94, "k_mesh": [4, 2, 1], "largest_force_eV_per_angstrom": 0.019, "relaxation_settled": true, "thickest_mixed_layer_angstrom": 0.0, "contact_atoms": 99, "contact_atoms_over_3.6_angstrom_from_the_semiconductors": 57, "structure_from_the_learned_potential": {"lattice_angstrom": [[8.004, 0.0, 0.0], [0.0, 11.427, 0.0], [-0.76, 3.056, 44.929]], "species": ["Ta", "Ta", "Ta", "Ta", "Ta", "Ta", "Ta", "Ta", "Ta", "Ta", "Ta", "C", "C", "C", "C", "C", "C", "C", "C", "C", "C", "C", "Ta", "Ta", "Ta", "Ta", "Ta", "Ta", "Ta", "Ta", "Ta", "Ta", "Ta", "P", "P", "P", "P", "P", "Ga", "Ga", "Ga", "Ga", "In", "In", "In", "In", "P", "P", "P", "P", "P", "P", "P", "Ga", "P", "Ga", "Ga", "Ga", "In", "In", "In", "In", "P", "P", "P", "P", "Ga", "P", "Ga", "P", "Ga", "P", "Ga", "P", "P", "In", "P", "In", "P", "In", "P", "In", "Ga", "P", "Ga", "P", "Ga", "P", "Ga", "P", "P", "In", "P", "In", "P", "In", "P", "In", "Ga", "P", "Ga", "P", "Ga", "P", "Ga", "P", "P", "In", "P", "In", "P", "In", "P", "In", "Ga", "P", "Ga", "P", "Ga", "P", "Ga", "P", "P", "P", "P", "P", "In", "In", "In", "In", "Ga", "Ga", "P", "P", "Ga", "Ga", "P", "P", "P", "P", "P", "P", "In", "In", "In", "In", "Ga", "Ga", "Ga", "Ga", "P", "P", "P", "P", "P", "P", "Ta", "Ta", "Ta", "Ta", "Ta", "Ta", "Ta", "Ta", "Ta", "Ta", "Ta", "C", "C", "C", "C", "C", "C", "C", "C", "C", "C", "C", "Ta", "Ta", "Ta", "Ta", "Ta", "Ta", "Ta", "Ta", "Ta", "Ta", "Ta", "Ta", "Ta", "Ta", "Ta", "Ta", "Ta", "Ta", "Ta", "Ta", "Ta", "Ta", "C", "C", "C", "C", "C", "C", "C", "C", "C", "C", "C", "Ta", "Ta", "Ta", "Ta", "Ta", "Ta", "Ta", "Ta", "Ta", "Ta", "Ta"], "cartesian_positions_angstrom": [[1.871, 5.587, -18.801], [4.081, 3.512, -18.796], [5.52, 9.753, -18.78], [6.277, 1.432, -18.774], [2.618, 8.727, -18.771], [7.718, 7.666, -18.772], [4.797, 6.646, -18.773], [1.15, 2.469, -18.768], [3.346, 0.394, -18.764], [6.992, 4.545, -18.763], [0.45, 10.81, -18.758], [5.284, 4.903, -17.56], [6.008, 8.006, -17.558], [2.36, 3.837, -17.536], [4.581, 1.792, -17.527], [6.734, 11.137, -17.526], [0.911, 9.072, -17.514], [0.168, 5.936, -17.515], [3.818, 10.09, -17.503], [3.089, 7.006, -17.515], [1.64, 0.753, -17.479], [7.454, 2.805, -17.478], [3.524, 5.233, -16.394], [7.176, 9.399, -16.324], [2.834, 2.112, -16.298], [5.042, 11.515, -16.286], [5.728, 3.17, -16.269], [1.413, 7.322, -16.28], [0.69, 4.212, -16.239], [2.108, 10.415, -16.224], [6.447, 6.254, -16.232], [4.34, 8.401, -16.202], [7.91, 1.085, -16.165], [2.541, 8.6, -14.468], [6.25, 8.035, -14.47], [1.27, 2.412, -14.465], [1.983, 5.647, -14.47], [5.999, 1.495, -14.412], [0.303, 10.75, -14.123], [4.476, 4.739, -14.101], [3.722, 10.953, -14.081], [7.535, 5.171, -13.99], [1.87, 2.93, -12.041], [6.007, 2.523, -12.023], [6.026, 8.652, -12.04], [2.087, 8.614, -11.954], [4.078, 4.174, -11.902], [0.068, 10.142, -11.903], [4.045, 10.225, -11.881], [7.793, 4.342, -11.827], [1.994, 6.932, -10.094], [2.019, 1.341, -10.049], [5.959, 7.065, -10.066], [4.027, 5.67, -10.013], [6.057, 1.224, -9.907], [7.918, 5.736, -9.947], [0.071, 11.425, -9.91], [4.016, 11.47, -9.901], [2.013, 8.499, -8.039], [2.005, 2.863, -8.005], [5.989, 8.576, -8.0], [6.019, 2.877, -7.984], [4.011, 4.407, -8.007], [0.031, 10.068, -7.985], [0.008, 4.422, -7.988], [3.973, 10.098, -7.984], [8.004, 0.0, -6.003], [6.003, 7.021, -6.003], [8.004, 5.714, -6.003], [6.003, 1.308, -6.003], [4.002, 0.0, -6.003], [2.001, 7.021, -6.003], [4.002, 5.714, -6.003], [2.001, 1.308, -6.003], [8.004, 10.119, -4.002], [6.003, 8.57, -4.002], [8.004, 4.406, -4.002], [6.003, 2.857, -4.002], [4.002, 10.119, -4.002], [2.001, 8.57, -4.002], [4.002, 4.406, -4.002], [2.001, 2.857, -4.002], [8.004, 0.0, -2.001], [6.003, 7.021, -2.001], [8.004, 5.714, -2.001], [6.003, 1.308, -2.001], [4.002, 0.0, -2.001], [2.001, 7.021, -2.001], [4.002, 5.714, -2.001], [2.001, 1.308, -2.001], [8.004, 10.119, 0.0], [6.003, 8.57, 0.0], [8.004, 4.406, 0.0], [6.003, 2.857, 0.0], [4.002, 10.119, 0.0], [2.001, 8.57, 0.0], [4.002, 4.406, 0.0], [2.001, 2.857, 0.0], [8.004, 0.0, 2.001], [6.003, 7.021, 2.001], [8.004, 5.714, 2.001], [6.003, 1.308, 2.001], [4.002, 0.0, 2.001], [2.001, 7.021, 2.001], [4.002, 5.714, 2.001], [2.001, 1.308, 2.001], [8.004, 10.119, 4.002], [6.003, 8.57, 4.002], [8.004, 4.406, 4.002], [6.003, 2.857, 4.002], [4.002, 10.119, 4.002], [2.001, 8.57, 4.002], [4.002, 4.406, 4.002], [2.001, 2.857, 4.002], [8.004, 0.0, 6.003], [6.003, 7.021, 6.003], [8.004, 5.714, 6.003], [6.003, 1.308, 6.003], [4.002, 0.0, 6.003], [2.001, 7.021, 6.003], [4.002, 5.714, 6.003], [2.001, 1.308, 6.003], [7.998, 10.015, 7.939], [3.977, 10.057, 7.959], [4.027, 4.429, 8.017], [7.999, 4.485, 8.038], [1.99, 2.933, 7.954], [6.036, 2.895, 7.98], [5.972, 8.507, 8.044], [1.999, 8.483, 8.056], [3.98, 11.485, 9.817], [0.04, 11.38, 9.832], [1.963, 1.292, 9.87], [6.031, 1.222, 9.877], [3.992, 5.644, 10.071], [7.936, 5.75, 10.08], [2.014, 6.962, 10.156], [5.945, 7.049, 10.177], [0.212, 10.128, 11.827], [4.058, 10.402, 11.862], [3.91, 4.074, 11.892], [7.817, 4.226, 11.896], [1.813, 2.696, 11.922], [5.946, 2.526, 12.002], [6.055, 8.811, 12.026], [2.233, 8.627, 12.058], [0.398, 11.035, 13.972], [3.966, 11.29, 14.071], [7.374, 4.734, 14.119], [3.596, 4.556, 14.139], [6.443, 1.234, 14.278], [5.318, 6.186, 14.355], [1.63, 2.092, 14.408], [0.175, 7.101, 14.452], [2.921, 8.248, 14.49], [5.935, 9.322, 14.527], [7.8, 2.471, 16.145], [1.992, 0.352, 16.188], [3.475, 6.537, 16.227], [4.143, 9.636, 16.224], [7.053, 10.729, 16.244], [6.357, 7.583, 16.249], [1.245, 8.594, 16.258], [4.92, 1.382, 16.274], [2.705, 3.424, 16.288], [5.613, 4.495, 16.288], [0.565, 5.542, 16.358], [0.285, 0.717, 17.446], [2.438, 10.028, 17.476], [4.623, 7.929, 17.491], [5.361, 11.083, 17.491], [3.175, 1.7, 17.496], [7.535, 9.002, 17.503], [6.099, 2.744, 17.504], [1.744, 6.927, 17.52], [6.836, 5.844, 17.525], [1.014, 3.77, 17.527], [3.926, 4.819, 17.547], [0.741, 10.384, 18.721], [5.827, 9.344, 18.742], [3.652, 11.399, 18.739], [1.473, 2.046, 18.746], [6.59, 1.026, 18.746], [2.926, 8.3, 18.759], [5.122, 6.209, 18.767], [4.393, 3.087, 18.767], [7.309, 4.111, 18.769], [2.223, 5.177, 18.775], [8.015, 7.268, 18.776], [4.104, 9.687, 21.192], [1.191, 8.649, 21.189], [6.286, 7.611, 21.195], [4.831, 1.372, 21.19], [1.918, 0.332, 21.185], [7.013, 10.725, 21.186], [5.558, 4.488, 21.198], [2.648, 3.449, 21.195], [7.741, 2.409, 21.196], [3.377, 6.571, 21.199], [0.465, 5.53, 21.196], [5.309, 11.069, 22.455], [2.396, 10.033, 22.452], [7.49, 8.993, 22.454], [6.035, 2.755, 22.458], [3.123, 1.716, 22.455], [0.214, 0.68, 22.455], [6.763, 5.874, 22.456], [3.851, 4.835, 22.458], [0.94, 3.794, 22.458], [4.58, 7.954, 22.458], [1.668, 6.914, 22.456], [5.786, 9.336, 23.72], [2.871, 8.296, 23.714], [7.968, 7.258, 23.717], [6.512, 1.024, 23.723], [3.602, 11.414, 23.714], [0.691, 10.375, 23.716], [7.24, 4.141, 23.718], [4.328, 3.1, 23.72], [1.419, 2.063, 23.722], [5.058, 6.219, 23.719], [2.145, 5.175, 23.717]]}, "structure_relaxed_in_r2scan": {"lattice_angstrom": [[8.004, 0.0, 0.0], [0.0, 11.427, 0.0], [-0.879, 2.979, 44.978]], "species": ["Ta", "Ta", "Ta", "Ta", "Ta", "Ta", "Ta", "Ta", "Ta", "Ta", "Ta", "C", "C", "C", "C", "C", "C", "C", "C", "C", "C", "C", "Ta", "Ta", "Ta", "Ta", "Ta", "Ta", "Ta", "Ta", "Ta", "Ta", "Ta", "P", "P", "P", "P", "P", "Ga", "Ga", "Ga", "Ga", "In", "In", "In", "In", "P", "P", "P", "P", "P", "P", "P", "Ga", "P", "Ga", "Ga", "Ga", "In", "In", "In", "In", "P", "P", "P", "P", "Ga", "P", "Ga", "P", "Ga", "P", "Ga", "P", "P", "In", "P", "In", "P", "In", "P", "In", "Ga", "P", "Ga", "P", "Ga", "P", "Ga", "P", "P", "In", "P", "In", "P", "In", "P", "In", "Ga", "P", "Ga", "P", "Ga", "P", "Ga", "P", "P", "In", "P", "In", "P", "In", "P", "In", "Ga", "P", "Ga", "P", "Ga", "P", "Ga", "P", "P", "P", "P", "P", "In", "In", "In", "In", "Ga", "Ga", "P", "P", "Ga", "Ga", "P", "P", "P", "P", "P", "P", "In", "In", "In", "In", "Ga", "Ga", "Ga", "Ga", "P", "P", "P", "P", "P", "P", "Ta", "Ta", "Ta", "Ta", "Ta", "Ta", "Ta", "Ta", "Ta", "Ta", "Ta", "C", "C", "C", "C", "C", "C", "C", "C", "C", "C", "C", "Ta", "Ta", "Ta", "Ta", "Ta", "Ta", "Ta", "Ta", "Ta", "Ta", "Ta", "Ta", "Ta", "Ta", "Ta", "Ta", "Ta", "Ta", "Ta", "Ta", "Ta", "Ta", "C", "C", "C", "C", "C", "C", "C", "C", "C", "C", "C", "Ta", "Ta", "Ta", "Ta", "Ta", "Ta", "Ta", "Ta", "Ta", "Ta", "Ta"], "cartesian_positions_angstrom": [[1.923, 5.61, -18.839], [4.125, 3.532, -18.831], [5.572, 9.783, -18.807], [6.318, 1.468, -18.802], [2.666, 8.751, -18.802], [7.765, 7.7, -18.821], [4.842, 6.679, -18.815], [1.19, 2.505, -18.8], [3.385, 0.426, -18.805], [7.031, 4.58, -18.791], [0.481, 10.838, -18.773], [5.32, 4.938, -17.595], [6.042, 8.037, -17.593], [2.402, 3.872, -17.592], [4.612, 1.818, -17.586], [6.764, 11.155, -17.539], [0.939, 9.095, -17.572], [0.196, 5.955, -17.573], [3.858, 10.13, -17.56], [3.119, 7.032, -17.594], [1.674, 0.777, -17.516], [7.484, 2.848, -17.525], [3.567, 5.274, -16.424], [7.21, 9.37, -16.332], [2.854, 2.151, -16.349], [5.069, 11.559, -16.32], [5.759, 3.2, -16.283], [1.441, 7.336, -16.342], [0.728, 4.235, -16.276], [2.16, 10.427, -16.274], [6.479, 6.326, -16.28], [4.335, 8.417, -16.245], [7.928, 1.152, -16.218], [2.497, 8.561, -14.492], [6.206, 8.064, -14.461], [1.335, 2.354, -14.481], [1.992, 5.643, -14.487], [5.993, 1.529, -14.426], [0.323, 10.825, -14.175], [4.466, 4.585, -14.145], [3.748, 10.926, -14.126], [7.45, 5.092, -14.083], [1.822, 2.93, -12.046], [6.007, 2.472, -12.012], [6.031, 8.678, -12.035], [2.083, 8.619, -11.972], [4.057, 4.114, -11.908], [0.075, 10.168, -11.933], [4.038, 10.234, -11.883], [7.749, 4.345, -11.882], [1.982, 6.924, -10.111], [1.988, 1.349, -10.038], [5.94, 7.063, -10.069], [4.016, 5.648, -10.055], [6.045, 1.208, -9.875], [7.895, 5.729, -9.992], [0.062, 11.405, -9.917], [3.987, 11.475, -9.91], [2.004, 8.486, -8.064], [1.993, 2.873, -8.015], [5.973, 8.572, -8.02], [6.011, 2.885, -7.992], [4.002, 4.414, -8.007], [0.021, 10.058, -7.973], [-0.005, 4.433, -7.993], [3.958, 10.099, -7.978], [8.004, 0.0, -6.003], [6.003, 7.021, -6.003], [8.004, 5.714, -6.003], [6.003, 1.308, -6.003], [4.002, 0.0, -6.003], [2.001, 7.021, -6.003], [4.002, 5.714, -6.003], [2.001, 1.308, -6.003], [8.004, 10.119, -4.002], [6.003, 8.57, -4.002], [8.004, 4.406, -4.002], [6.003, 2.857, -4.002], [4.002, 10.119, -4.002], [2.001, 8.57, -4.002], [4.002, 4.406, -4.002], [2.001, 2.857, -4.002], [8.004, 0.0, -2.001], [6.003, 7.021, -2.001], [8.004, 5.714, -2.001], [6.003, 1.308, -2.001], [4.002, 0.0, -2.001], [2.001, 7.021, -2.001], [4.002, 5.714, -2.001], [2.001, 1.308, -2.001], [8.004, 10.119, 0.0], [6.003, 8.57, 0.0], [8.004, 4.406, 0.0], [6.003, 2.857, 0.0], [4.002, 10.119, 0.0], [2.001, 8.57, 0.0], [4.002, 4.406, 0.0], [2.001, 2.857, 0.0], [8.004, 0.0, 2.001], [6.003, 7.021, 2.001], [8.004, 5.714, 2.001], [6.003, 1.308, 2.001], [4.002, 0.0, 2.001], [2.001, 7.021, 2.001], [4.002, 5.714, 2.001], [2.001, 1.308, 2.001], [8.004, 10.119, 4.002], [6.003, 8.57, 4.002], [8.004, 4.406, 4.002], [6.003, 2.857, 4.002], [4.002, 10.119, 4.002], [2.001, 8.57, 4.002], [4.002, 4.406, 4.002], [2.001, 2.857, 4.002], [8.004, 0.0, 6.003], [6.003, 7.021, 6.003], [8.004, 5.714, 6.003], [6.003, 1.308, 6.003], [4.002, 0.0, 6.003], [2.001, 7.021, 6.003], [4.002, 5.714, 6.003], [2.001, 1.308, 6.003], [8.008, 10.023, 7.937], [3.982, 10.069, 7.962], [4.04, 4.435, 8.016], [8.004, 4.489, 8.036], [2.002, 2.944, 7.96], [6.046, 2.893, 7.994], [5.978, 8.516, 8.057], [2.009, 8.484, 8.07], [3.994, 11.493, 9.841], [0.065, 11.385, 9.845], [1.98, 1.308, 9.864], [6.054, 1.223, 9.879], [4.021, 5.638, 10.094], [7.936, 5.757, 10.096], [2.032, 6.954, 10.143], [5.956, 7.078, 10.184], [0.262, 10.137, 11.835], [4.075, 10.42, 11.893], [3.934, 4.071, 11.911], [7.81, 4.237, 11.907], [1.812, 2.719, 11.914], [5.961, 2.496, 12.031], [6.1, 8.839, 12.053], [2.278, 8.607, 12.044], [0.529, 10.964, 14.012], [3.812, 11.275, 14.115], [7.458, 4.726, 14.15], [3.635, 4.534, 14.172], [6.435, 1.293, 14.307], [5.347, 6.198, 14.36], [1.625, 2.185, 14.404], [0.157, 7.17, 14.46], [2.907, 8.208, 14.493], [5.969, 9.283, 14.544], [7.819, 2.423, 16.182], [2.001, 0.368, 16.18], [3.498, 6.536, 16.238], [4.155, 9.612, 16.244], [7.042, 10.761, 16.2], [6.374, 7.588, 16.286], [1.275, 8.577, 16.302], [4.951, 1.381, 16.294], [2.68, 3.406, 16.296], [5.602, 4.48, 16.31], [0.565, 5.558, 16.382], [0.289, 0.696, 17.49], [2.449, 10.032, 17.494], [4.636, 7.93, 17.529], [5.359, 11.08, 17.505], [3.188, 1.7, 17.528], [7.55, 9.01, 17.522], [6.1, 2.736, 17.537], [1.751, 6.926, 17.562], [6.842, 5.832, 17.562], [1.008, 3.774, 17.553], [3.931, 4.809, 17.559], [0.734, 10.384, 18.726], [5.825, 9.34, 18.751], [3.647, 11.396, 18.742], [1.466, 2.038, 18.758], [6.581, 1.011, 18.77], [2.924, 8.284, 18.777], [5.119, 6.211, 18.781], [4.382, 3.078, 18.792], [7.3, 4.107, 18.777], [2.218, 5.175, 18.788], [8.012, 7.254, 18.794], [4.075, 9.657, 21.208], [1.162, 8.624, 21.209], [6.255, 7.585, 21.217], [4.805, 1.34, 21.21], [1.889, 0.313, 21.202], [6.986, 10.699, 21.209], [5.526, 4.463, 21.218], [2.618, 3.42, 21.219], [7.713, 2.381, 21.225], [3.344, 6.546, 21.222], [0.435, 5.495, 21.218], [5.272, 11.041, 22.471], [2.362, 10.008, 22.461], [7.454, 8.967, 22.465], [5.996, 2.73, 22.473], [3.088, 1.688, 22.468], [0.176, 0.654, 22.469], [6.728, 5.844, 22.473], [3.815, 4.808, 22.47], [0.907, 3.766, 22.472], [4.543, 7.925, 22.47], [1.634, 6.892, 22.467], [5.75, 9.306, 23.731], [2.834, 8.279, 23.719], [7.923, 7.23, 23.717], [6.47, 1.0, 23.737], [3.554, 11.387, 23.714], [0.646, 10.348, 23.711], [7.202, 4.115, 23.728], [4.287, 3.073, 23.726], [1.376, 2.037, 23.726], [5.022, 6.187, 23.731], [2.102, 5.16, 23.719]]}}, {"contact_face": "(0001)", "contact_strains_percent": [6.1, 2.9], "area_angstrom2": 91.5, "formula": "C30Ga30In29P63Ta60", "electron_barrier_eV": 0.66, "hole_barrier_eV": 1.08, "interface_energy_J_per_m2": 0.7, "k_mesh": [6, 2, 1], "largest_force_eV_per_angstrom": 0.096, "relaxation_settled": true, "thickest_mixed_layer_angstrom": 0.0, "contact_atoms": 90, "contact_atoms_over_3.6_angstrom_from_the_semiconductors": 50, "structure_from_the_learned_potential": {"lattice_angstrom": [[0.0, 5.714, 0.0], [-16.008, 0.0, 0.0], [3.548, -2.247, 43.835]], "species": ["Ta", "Ta", "Ta", "Ta", "Ta", "Ta", "Ta", "Ta", "Ta", "Ta", "C", "C", "C", "C", "C", "C", "C", "C", "C", "C", "Ta", "Ta", "Ta", "Ta", "Ta", "Ta", "Ta", "Ta", "Ta", "Ta", "P", "P", "P", "P", "P", "P", "Ga", "Ga", "In", "In", "In", "P", "P", "In", "In", "P", "P", "P", "Ga", "Ga", "P", "Ga", "P", "Ga", "In", "In", "In", "In", "P", "P", "P", "P", "Ga", "P", "Ga", "P", "Ga", "P", "Ga", "P", "P", "In", "P", "In", "P", "In", "P", "In", "Ga", "P", "Ga", "P", "Ga", "P", "Ga", "P", "P", "In", "P", "In", "P", "In", "P", "In", "Ga", "P", "Ga", "P", "Ga", "P", "Ga", "P", "P", "In", "P", "In", "P", "In", "P", "In", "Ga", "P", "Ga", "P", "Ga", "P", "Ga", "P", "P", "P", "P", "P", "In", "In", "In", "In", "Ga", "Ga", "P", "Ga", "Ga", "P", "P", "P", "P", "P", "P", "P", "In", "In", "In", "In", "Ga", "Ga", "Ga", "Ga", "P", "P", "P", "P", "P", "P", "Ta", "Ta", "Ta", "Ta", "Ta", "Ta", "Ta", "Ta", "Ta", "Ta", "C", "C", "C", "C", "C", "C", "C", "C", "C", "C", "Ta", "Ta", "Ta", "Ta", "Ta", "Ta", "Ta", "Ta", "Ta", "Ta", "Ta", "Ta", "Ta", "Ta", "Ta", "Ta", "Ta", "Ta", "Ta", "Ta", "C", "C", "C", "C", "C", "C", "C", "C", "C", "C", "Ta", "Ta", "Ta", "Ta", "Ta", "Ta", "Ta", "Ta", "Ta", "Ta"], "cartesian_positions_angstrom": [[-6.371, 5.186, -18.152], [-1.547, 2.302, -18.158], [-3.142, 5.166, -18.162], [-7.954, 2.343, -18.122], [-9.54, 5.174, -18.11], [-4.759, 2.296, -18.146], [-12.758, 5.154, -18.105], [-14.353, 2.297, -18.106], [-15.943, 5.155, -18.08], [-11.153, 2.29, -18.053], [-4.756, 0.402, -16.971], [-3.146, 3.247, -16.973], [-6.348, 3.276, -16.956], [-7.94, 0.441, -16.919], [-9.532, 3.271, -16.906], [-1.59, 0.408, -16.935], [-15.977, 3.248, -16.914], [-11.132, 0.384, -16.89], [-12.762, 3.233, -16.885], [-14.334, 0.394, -16.881], [-4.787, 4.251, -15.853], [-11.122, 4.268, -15.749], [0.013, 1.376, -15.751], [-3.162, 1.381, -15.776], [-1.607, 4.178, -15.761], [-6.362, 1.359, -15.736], [-7.935, 4.224, -15.701], [-9.483, 1.355, -15.694], [-12.769, 1.282, -15.681], [-14.298, 4.135, -15.682], [-14.388, 2.216, -14.062], [-1.615, 2.298, -14.055], [-6.154, 5.201, -14.051], [-9.604, 5.194, -14.019], [-12.746, 5.111, -13.965], [-7.877, 2.351, -13.956], [-3.214, 5.242, -13.746], [-0.143, 5.217, -13.74], [-4.904, 2.256, -13.288], [-10.594, 2.162, -13.051], [-7.838, 4.36, -12.232], [-11.989, 4.309, -12.036], [-3.939, 4.231, -11.795], [-14.044, 2.891, -11.691], [-1.836, 2.88, -11.608], [-15.951, 4.517, -11.587], [-10.007, 1.38, -10.38], [-5.982, 1.414, -10.353], [-11.918, 5.705, -10.024], [-7.954, 5.805, -9.994], [-13.954, 1.25, -9.856], [-4.161, 5.69, -9.892], [-2.048, 1.191, -9.84], [-15.996, 5.795, -9.679], [-9.967, 2.786, -8.149], [-6.041, 2.761, -8.142], [-13.919, 2.898, -7.941], [-2.067, 2.883, -7.952], [-8.001, 4.422, -8.046], [-11.922, 4.415, -8.023], [-4.08, 4.38, -7.948], [-15.997, 4.327, -7.881], [-12.006, 0.0, -6.003], [-14.007, 1.308, -6.003], [-8.004, 0.0, -6.003], [-10.005, 1.308, -6.003], [-4.002, 0.0, -6.003], [-6.003, 1.308, -6.003], [0.0, 0.0, -6.003], [-2.001, 1.308, -6.003], [-12.006, 4.406, -4.002], [-14.007, 2.857, -4.002], [-8.004, 4.406, -4.002], [-10.005, 2.857, -4.002], [-4.002, 4.406, -4.002], [-6.003, 2.857, -4.002], [0.0, 4.406, -4.002], [-2.001, 2.857, -4.002], [-12.006, 0.0, -2.001], [-14.007, 1.308, -2.001], [-8.004, 0.0, -2.001], [-10.005, 1.308, -2.001], [-4.002, 0.0, -2.001], [-6.003, 1.308, -2.001], [0.0, 0.0, -2.001], [-2.001, 1.308, -2.001], [-12.006, 4.406, 0.0], [-14.007, 2.857, 0.0], [-8.004, 4.406, 0.0], [-10.005, 2.857, 0.0], [-4.002, 4.406, 0.0], [-6.003, 2.857, 0.0], [0.0, 4.406, 0.0], [-2.001, 2.857, 0.0], [-12.006, 0.0, 2.001], [-14.007, 1.308, 2.001], [-8.004, 0.0, 2.001], [-10.005, 1.308, 2.001], [-4.002, 0.0, 2.001], [-6.003, 1.308, 2.001], [0.0, 0.0, 2.001], [-2.001, 1.308, 2.001], [-12.006, 4.406, 4.002], [-14.007, 2.857, 4.002], [-8.004, 4.406, 4.002], [-10.005, 2.857, 4.002], [-4.002, 4.406, 4.002], [-6.003, 2.857, 4.002], [0.0, 4.406, 4.002], [-2.001, 2.857, 4.002], [-12.006, 0.0, 6.003], [-14.007, 1.308, 6.003], [-8.004, 0.0, 6.003], [-10.005, 1.308, 6.003], [-4.002, 0.0, 6.003], [-6.003, 1.308, 6.003], [0.0, 0.0, 6.003], [-2.001, 1.308, 6.003], [-11.995, 4.377, 7.956], [-0.015, 4.378, 7.957], [-7.97, 4.404, 8.012], [-4.041, 4.405, 8.012], [-14.01, 2.871, 7.97], [-2.041, 2.862, 8.003], [-9.971, 2.861, 8.004], [-6.006, 2.788, 8.094], [-15.999, 5.712, 9.887], [-12.027, 5.71, 9.888], [-14.012, 1.273, 9.934], [-4.005, 5.704, 10.007], [-8.014, 5.702, 10.009], [-1.984, 1.262, 9.986], [-10.034, 1.26, 9.986], [-6.009, 1.31, 10.21], [-15.937, 4.382, 11.83], [-12.085, 4.382, 11.832], [-8.163, 4.323, 11.925], [-3.856, 4.326, 11.923], [-14.012, 2.756, 11.93], [-1.878, 2.762, 11.988], [-10.14, 2.757, 11.99], [-6.01, 2.844, 12.381], [-3.184, 5.283, 13.96], [-8.835, 5.268, 13.969], [-15.691, 5.047, 14.017], [-12.327, 5.047, 14.02], [-14.01, 1.986, 14.347], [-1.267, 1.959, 14.356], [-10.748, 1.957, 14.362], [-4.353, 1.878, 14.396], [-7.672, 1.874, 14.399], [-6.013, 4.804, 14.511], [-14.009, 5.821, 16.039], [-12.38, 2.928, 16.064], [-15.638, 2.928, 16.06], [-1.26, 5.825, 16.085], [-10.754, 5.825, 16.091], [-6.01, 2.902, 16.134], [-2.828, 2.91, 16.132], [-9.188, 2.911, 16.14], [-4.486, 5.799, 16.211], [-7.536, 5.798, 16.216], [-12.395, 1.046, 17.234], [-15.622, 1.046, 17.228], [-14.008, 3.897, 17.233], [-10.802, 3.902, 17.282], [-1.21, 3.904, 17.272], [-2.8, 1.065, 17.311], [-9.215, 1.065, 17.322], [-4.417, 3.87, 17.348], [-7.601, 3.87, 17.355], [-6.01, 1.02, 17.405], [-12.417, 4.851, 18.438], [-15.603, 4.852, 18.431], [-14.009, 2.0, 18.442], [-2.791, 4.846, 18.488], [-9.226, 4.845, 18.502], [-1.186, 2.001, 18.483], [-10.828, 1.999, 18.496], [-4.397, 1.988, 18.546], [-7.62, 1.987, 18.555], [-6.008, 4.798, 18.571], [-15.604, 2.936, 20.876], [-14.002, 5.793, 20.875], [-2.805, 2.938, 20.907], [-1.201, 5.796, 20.886], [-6.013, 2.932, 20.944], [-4.41, 5.792, 20.929], [-9.212, 2.936, 20.929], [-7.613, 5.789, 20.944], [-12.403, 2.934, 20.89], [-10.804, 5.796, 20.906], [-1.196, 3.888, 22.084], [-15.602, 1.028, 22.076], [-4.405, 3.887, 22.12], [-2.799, 1.03, 22.1], [-7.615, 3.882, 22.14], [-6.011, 1.024, 22.136], [-10.813, 3.884, 22.112], [-9.216, 1.025, 22.13], [-14.004, 3.886, 22.08], [-12.408, 1.026, 22.093], [-15.601, 4.83, 23.275], [-14.009, 1.972, 23.282], [-2.792, 4.835, 23.292], [-1.193, 1.976, 23.278], [-6.006, 4.831, 23.328], [-4.4, 1.978, 23.31], [-9.221, 4.825, 23.33], [-7.613, 1.974, 23.334], [-12.414, 4.833, 23.295], [-10.816, 1.969, 23.318]]}, "structure_relaxed_in_r2scan": {"lattice_angstrom": [[0.0, 5.714, 0.0], [-16.008, 0.0, 0.0], [3.549, -2.166, 43.864]], "species": ["Ta", "Ta", "Ta", "Ta", "Ta", "Ta", "Ta", "Ta", "Ta", "Ta", "C", "C", "C", "C", "C", "C", "C", "C", "C", "C", "Ta", "Ta", "Ta", "Ta", "Ta", "Ta", "Ta", "Ta", "Ta", "Ta", "P", "P", "P", "P", "P", "P", "Ga", "Ga", "In", "In", "In", "P", "P", "In", "In", "P", "P", "P", "Ga", "Ga", "P", "Ga", "P", "Ga", "In", "In", "In", "In", "P", "P", "P", "P", "Ga", "P", "Ga", "P", "Ga", "P", "Ga", "P", "P", "In", "P", "In", "P", "In", "P", "In", "Ga", "P", "Ga", "P", "Ga", "P", "Ga", "P", "P", "In", "P", "In", "P", "In", "P", "In", "Ga", "P", "Ga", "P", "Ga", "P", "Ga", "P", "P", "In", "P", "In", "P", "In", "P", "In", "Ga", "P", "Ga", "P", "Ga", "P", "Ga", "P", "P", "P", "P", "P", "In", "In", "In", "In", "Ga", "Ga", "P", "Ga", "Ga", "P", "P", "P", "P", "P", "P", "P", "In", "In", "In", "In", "Ga", "Ga", "Ga", "Ga", "P", "P", "P", "P", "P", "P", "Ta", "Ta", "Ta", "Ta", "Ta", "Ta", "Ta", "Ta", "Ta", "Ta", "C", "C", "C", "C", "C", "C", "C", "C", "C", "C", "Ta", "Ta", "Ta", "Ta", "Ta", "Ta", "Ta", "Ta", "Ta", "Ta", "Ta", "Ta", "Ta", "Ta", "Ta", "Ta", "Ta", "Ta", "Ta", "Ta", "C", "C", "C", "C", "C", "C", "C", "C", "C", "C", "Ta", "Ta", "Ta", "Ta", "Ta", "Ta", "Ta", "Ta", "Ta", "Ta"], "cartesian_positions_angstrom": [[-6.384, 5.197, -18.15], [-1.544, 2.334, -18.172], [-3.143, 5.177, -18.194], [-7.956, 2.333, -18.131], [-9.536, 5.182, -18.099], [-4.755, 2.3, -18.154], [-12.752, 5.15, -18.123], [-14.361, 2.305, -18.125], [-15.942, 5.18, -18.076], [-11.154, 2.283, -18.044], [-4.744, 0.406, -16.99], [-3.16, 3.261, -17.013], [-6.35, 3.276, -16.981], [-7.945, 0.432, -16.939], [-9.536, 3.251, -16.919], [-1.58, 0.417, -16.952], [-15.967, 3.277, -16.933], [-11.142, 0.383, -16.891], [-12.756, 3.222, -16.897], [-14.34, 0.395, -16.907], [-4.772, 4.261, -15.87], [-11.134, 4.27, -15.738], [0.031, 1.428, -15.735], [-3.117, 1.396, -15.778], [-1.633, 4.192, -15.765], [-6.367, 1.345, -15.739], [-7.946, 4.207, -15.713], [-9.461, 1.331, -15.675], [-12.818, 1.264, -15.677], [-14.288, 4.14, -15.691], [-14.378, 2.251, -14.053], [-1.586, 2.356, -14.057], [-6.142, 5.192, -14.075], [-9.593, 5.17, -14.018], [-12.724, 5.098, -13.981], [-7.874, 2.35, -13.963], [-3.199, 5.279, -13.747], [-0.243, 5.226, -13.749], [-4.878, 2.224, -13.299], [-10.624, 2.219, -13.055], [-7.795, 4.33, -12.212], [-11.999, 4.305, -12.01], [-3.947, 4.213, -11.822], [-14.066, 2.926, -11.666], [-1.829, 2.898, -11.589], [-15.959, 4.544, -11.588], [-10.003, 1.373, -10.366], [-5.998, 1.403, -10.334], [-11.911, 5.708, -10.015], [-7.964, 5.79, -9.99], [-13.952, 1.255, -9.856], [-4.171, 5.676, -9.915], [-2.07, 1.189, -9.835], [-16.006, 5.811, -9.68], [-9.972, 2.783, -8.157], [-6.042, 2.763, -8.145], [-13.921, 2.9, -7.944], [-2.072, 2.884, -7.955], [-8.007, 4.411, -8.03], [-11.926, 4.415, -8.015], [-4.082, 4.38, -7.948], [-16.001, 4.331, -7.886], [-12.006, 0.0, -6.003], [-14.007, 1.308, -6.003], [-8.004, 0.0, -6.003], [-10.005, 1.308, -6.003], [-4.002, 0.0, -6.003], [-6.003, 1.308, -6.003], [0.0, 0.0, -6.003], [-2.001, 1.308, -6.003], [-12.006, 4.406, -4.002], [-14.007, 2.857, -4.002], [-8.004, 4.406, -4.002], [-10.005, 2.857, -4.002], [-4.002, 4.406, -4.002], [-6.003, 2.857, -4.002], [0.0, 4.406, -4.002], [-2.001, 2.857, -4.002], [-12.006, 0.0, -2.001], [-14.007, 1.308, -2.001], [-8.004, 0.0, -2.001], [-10.005, 1.308, -2.001], [-4.002, 0.0, -2.001], [-6.003, 1.308, -2.001], [0.0, 0.0, -2.001], [-2.001, 1.308, -2.001], [-12.006, 4.406, 0.0], [-14.007, 2.857, 0.0], [-8.004, 4.406, 0.0], [-10.005, 2.857, 0.0], [-4.002, 4.406, 0.0], [-6.003, 2.857, 0.0], [0.0, 4.406, 0.0], [-2.001, 2.857, 0.0], [-12.006, 0.0, 2.001], [-14.007, 1.308, 2.001], [-8.004, 0.0, 2.001], [-10.005, 1.308, 2.001], [-4.002, 0.0, 2.001], [-6.003, 1.308, 2.001], [0.0, 0.0, 2.001], [-2.001, 1.308, 2.001], [-12.006, 4.406, 4.002], [-14.007, 2.857, 4.002], [-8.004, 4.406, 4.002], [-10.005, 2.857, 4.002], [-4.002, 4.406, 4.002], [-6.003, 2.857, 4.002], [0.0, 4.406, 4.002], [-2.001, 2.857, 4.002], [-12.006, 0.0, 6.003], [-14.007, 1.308, 6.003], [-8.004, 0.0, 6.003], [-10.005, 1.308, 6.003], [-4.002, 0.0, 6.003], [-6.003, 1.308, 6.003], [0.0, 0.0, 6.003], [-2.001, 1.308, 6.003], [-11.995, 4.368, 7.947], [-0.012, 4.368, 7.947], [-7.971, 4.406, 8.015], [-4.037, 4.406, 8.014], [-14.008, 2.865, 7.973], [-2.038, 2.858, 8.01], [-9.969, 2.858, 8.011], [-6.004, 2.786, 8.111], [-15.994, 5.694, 9.886], [-12.022, 5.693, 9.887], [-14.008, 1.256, 9.916], [-4.001, 5.704, 10.022], [-8.008, 5.703, 10.025], [-1.975, 1.253, 9.977], [-10.033, 1.252, 9.978], [-6.005, 1.319, 10.237], [-15.927, 4.39, 11.841], [-12.089, 4.389, 11.843], [-8.181, 4.308, 11.928], [-3.831, 4.31, 11.924], [-14.008, 2.752, 11.903], [-1.84, 2.749, 11.98], [-10.169, 2.745, 11.983], [-6.005, 2.891, 12.413], [-3.207, 5.261, 13.972], [-8.812, 5.26, 13.975], [-15.598, 5.029, 14.035], [-12.414, 5.031, 14.037], [-14.004, 1.99, 14.336], [-1.246, 1.938, 14.347], [-10.762, 1.937, 14.353], [-4.33, 1.875, 14.39], [-7.69, 1.874, 14.394], [-6.01, 4.821, 14.486], [-14.008, 5.835, 16.052], [-12.378, 2.9, 16.031], [-15.634, 2.902, 16.024], [-1.243, 5.824, 16.082], [-10.765, 5.823, 16.09], [-6.009, 2.887, 16.081], [-2.821, 2.884, 16.098], [-9.194, 2.884, 16.107], [-4.492, 5.782, 16.212], [-7.526, 5.78, 16.216], [-12.391, 1.05, 17.258], [-15.625, 1.054, 17.252], [-14.007, 3.9, 17.231], [-10.804, 3.9, 17.282], [-1.207, 3.902, 17.271], [-2.795, 1.051, 17.317], [-9.217, 1.049, 17.328], [-4.412, 3.867, 17.349], [-7.602, 3.864, 17.356], [-6.008, 1.009, 17.408], [-12.414, 4.849, 18.434], [-15.602, 4.855, 18.425], [-14.008, 1.991, 18.436], [-2.79, 4.836, 18.486], [-9.223, 4.834, 18.502], [-1.175, 1.995, 18.48], [-10.836, 1.989, 18.494], [-4.394, 1.979, 18.521], [-7.619, 1.977, 18.53], [-6.007, 4.778, 18.568], [-15.604, 2.978, 20.871], [-13.999, 5.837, 20.872], [-2.802, 2.967, 20.906], [-1.195, 5.832, 20.887], [-6.012, 2.952, 20.952], [-4.41, 5.809, 20.931], [-9.209, 2.961, 20.928], [-7.612, 5.803, 20.952], [-12.402, 2.976, 20.885], [-10.808, 5.827, 20.901], [-1.193, 3.924, 22.089], [-15.598, 1.077, 22.078], [-4.402, 3.908, 22.125], [-2.793, 1.067, 22.105], [-7.614, 3.904, 22.149], [-6.009, 1.055, 22.146], [-10.81, 3.915, 22.119], [-9.217, 1.061, 22.134], [-14.006, 3.925, 22.083], [-12.41, 1.068, 22.095], [-15.596, 4.879, 23.287], [-14.004, 2.017, 23.295], [-2.794, 4.876, 23.3], [-1.182, 2.025, 23.289], [-5.998, 4.866, 23.346], [-4.39, 2.013, 23.316], [-9.228, 4.865, 23.34], [-7.618, 2.011, 23.347], [-12.419, 4.876, 23.316], [-10.824, 2.009, 23.326]]}}, {"contact_face": "(0001)", "contact_strains_percent": [6.1, -3.5], "area_angstrom2": 68.6, "formula": "C24Ga23In22P47Ta48", "electron_barrier_eV": 0.46, "hole_barrier_eV": 1.28, "interface_energy_J_per_m2": 0.96, "k_mesh": [6, 2, 1], "largest_force_eV_per_angstrom": 0.066, "relaxation_settled": true, "thickest_mixed_layer_angstrom": 0.0, "contact_atoms": 72, "contact_atoms_over_3.6_angstrom_from_the_semiconductors": 44, "structure_from_the_learned_potential": {"lattice_angstrom": [[0.0, 5.714, 0.0], [-12.006, 0.0, 0.0], [-4.466, -1.625, 44.683]], "species": ["Ta", "Ta", "Ta", "Ta", "Ta", "Ta", "Ta", "Ta", "C", "C", "C", "C", "C", "C", "C", "C", "Ta", "Ta", "Ta", "Ta", "Ta", "Ta", "Ta", "Ta", "P", "P", "P", "P", "Ga", "Ga", "Ga", "In", "In", "P", "In", "P", "P", "P", "P", "P", "Ga", "Ga", "Ga", "In", "In", "In", "P", "P", "P", "Ga", "P", "Ga", "P", "Ga", "P", "P", "In", "P", "In", "P", "In", "Ga", "P", "Ga", "P", "Ga", "P", "P", "In", "P", "In", "P", "In", "Ga", "P", "Ga", "P", "Ga", "P", "P", "In", "P", "In", "P", "In", "Ga", "P", "Ga", "P", "Ga", "P", "P", "P", "P", "In", "In", "In", "Ga", "Ga", "Ga", "P", "P", "P", "P", "P", "In", "P", "In", "In", "In", "Ga", "Ga", "P", "P", "P", "P", "Ta", "Ta", "Ta", "Ta", "Ta", "Ta", "Ta", "Ta", "C", "C", "C", "C", "C", "C", "C", "C", "Ta", "Ta", "Ta", "Ta", "Ta", "Ta", "Ta", "Ta", "Ta", "Ta", "Ta", "Ta", "Ta", "Ta", "Ta", "Ta", "C", "C", "C", "C", "C", "C", "C", "C", "Ta", "Ta", "Ta", "Ta", "Ta", "Ta", "Ta", "Ta"], "cartesian_positions_angstrom": [[-8.008, 1.853, -18.7], [-9.52, 4.725, -18.674], [-6.496, 4.727, -18.675], [-11.029, 1.862, -18.658], [-4.988, 1.866, -18.66], [-0.524, 4.748, -18.632], [-3.49, 4.75, -18.634], [-2.006, 1.883, -18.604], [-8.006, 5.668, -17.477], [-9.511, 2.798, -17.447], [-6.503, 2.802, -17.447], [-11.014, 5.695, -17.428], [-5.002, 5.7, -17.428], [-0.5, 2.837, -17.369], [-3.51, 2.839, -17.371], [-2.005, 5.709, -17.364], [-8.008, 3.723, -16.252], [-10.993, 3.794, -16.221], [-9.491, 0.921, -16.223], [-6.522, 0.928, -16.223], [-5.022, 3.8, -16.22], [-2.006, 3.809, -16.123], [-0.474, 0.952, -16.116], [-3.531, 0.955, -16.116], [-10.855, 2.05, -14.437], [-5.165, 2.054, -14.436], [-8.021, 1.931, -14.367], [-2.002, 1.916, -14.34], [-7.997, 5.215, -14.127], [-0.484, 4.798, -14.083], [-3.54, 4.802, -14.084], [-10.037, 2.813, -12.093], [-5.953, 2.819, -12.089], [-7.995, 4.375, -11.95], [-1.99, 2.758, -11.915], [-0.034, 4.374, -11.863], [-3.946, 4.371, -11.858], [-9.999, 1.285, -10.067], [-6.0, 1.287, -10.066], [-1.996, 1.267, -9.937], [-8.0, 5.701, -9.993], [-0.001, 5.722, -9.927], [-3.994, 5.725, -9.926], [-9.986, 2.833, -8.027], [-6.015, 2.834, -8.026], [-1.997, 2.879, -7.975], [-8.0, 4.404, -8.009], [-11.981, 4.389, -7.983], [-4.018, 4.39, -7.983], [-8.004, 0.0, -6.003], [-10.005, 1.308, -6.003], [-4.002, 0.0, -6.003], [-6.003, 1.308, -6.003], [0.0, 0.0, -6.003], [-2.001, 1.308, -6.003], [-8.004, 4.406, -4.002], [-10.005, 2.857, -4.002], [-4.002, 4.406, -4.002], [-6.003, 2.857, -4.002], [0.0, 4.406, -4.002], [-2.001, 2.857, -4.002], [-8.004, 0.0, -2.001], [-10.005, 1.308, -2.001], [-4.002, 0.0, -2.001], [-6.003, 1.308, -2.001], [0.0, 0.0, -2.001], [-2.001, 1.308, -2.001], [-8.004, 4.406, 0.0], [-10.005, 2.857, 0.0], [-4.002, 4.406, 0.0], [-6.003, 2.857, 0.0], [0.0, 4.406, 0.0], [-2.001, 2.857, 0.0], [-8.004, 0.0, 2.001], [-10.005, 1.308, 2.001], [-4.002, 0.0, 2.001], [-6.003, 1.308, 2.001], [0.0, 0.0, 2.001], [-2.001, 1.308, 2.001], [-8.004, 4.406, 4.002], [-10.005, 2.857, 4.002], [-4.002, 4.406, 4.002], [-6.003, 2.857, 4.002], [0.0, 4.406, 4.002], [-2.001, 2.857, 4.002], [-8.004, 0.0, 6.003], [-10.005, 1.308, 6.003], [-4.002, 0.0, 6.003], [-6.003, 1.308, 6.003], [0.0, 0.0, 6.003], [-2.001, 1.308, 6.003], [-7.996, 4.37, 7.963], [-0.033, 4.388, 7.969], [-3.982, 4.404, 8.016], [-10.025, 2.864, 7.991], [-5.975, 2.855, 7.998], [-2.014, 2.807, 8.063], [-7.997, 5.709, 9.891], [-0.027, 5.693, 9.929], [-4.002, 5.703, 10.006], [-10.006, 1.236, 9.953], [-6.003, 1.267, 9.994], [-2.014, 1.301, 10.151], [-11.982, 4.249, 11.78], [-8.003, 4.393, 11.84], [-9.928, 2.75, 11.923], [-4.063, 4.375, 11.975], [-6.045, 2.798, 11.964], [-2.042, 2.755, 12.297], [-11.204, 5.231, 13.92], [-7.962, 5.038, 14.063], [-4.675, 5.141, 14.092], [-6.414, 2.051, 14.391], [-9.543, 2.072, 14.392], [-3.461, 1.881, 14.459], [-0.537, 1.934, 14.474], [-6.456, 5.923, 16.138], [-7.975, 3.042, 16.157], [-9.477, 5.932, 16.168], [-4.945, 3.063, 16.195], [-11.005, 3.04, 16.211], [-1.98, 2.997, 16.273], [-3.457, 5.917, 16.321], [-0.508, 5.931, 16.343], [-7.97, 1.166, 17.389], [-6.473, 4.015, 17.409], [-9.474, 4.013, 17.413], [-4.974, 1.168, 17.442], [-10.979, 1.169, 17.449], [-0.475, 4.003, 17.491], [-3.478, 4.003, 17.498], [-1.977, 1.192, 17.529], [-7.972, 4.975, 18.634], [-6.484, 2.116, 18.654], [-9.465, 2.121, 18.66], [-10.953, 4.963, 18.683], [-5.001, 4.961, 18.689], [-1.977, 4.958, 18.725], [-3.494, 2.128, 18.726], [-0.457, 2.137, 18.729], [-3.481, 0.227, 21.129], [-1.976, 3.085, 21.134], [-6.477, 0.234, 21.109], [-4.982, 3.088, 21.123], [-9.467, 0.235, 21.103], [-7.971, 3.093, 21.102], [-0.468, 0.23, 21.124], [-10.968, 3.09, 21.116], [-4.983, 1.179, 22.366], [-3.482, 4.035, 22.368], [-7.971, 1.183, 22.354], [-6.478, 4.038, 22.36], [-10.967, 1.182, 22.353], [-9.466, 4.041, 22.352], [-1.976, 1.178, 22.364], [-0.467, 4.037, 22.359], [-3.481, 2.126, 23.606], [-1.975, 4.985, 23.596], [-6.478, 2.128, 23.611], [-4.983, 4.983, 23.61], [-9.467, 2.13, 23.596], [-7.971, 4.986, 23.603], [-0.466, 2.129, 23.592], [-10.967, 4.988, 23.59]]}, "structure_relaxed_in_r2scan": {"lattice_angstrom": [[0.0, 5.714, 0.0], [-12.006, 0.0, 0.0], [-4.466, -1.408, 44.717]], "species": ["Ta", "Ta", "Ta", "Ta", "Ta", "Ta", "Ta", "Ta", "C", "C", "C", "C", "C", "C", "C", "C", "Ta", "Ta", "Ta", "Ta", "Ta", "Ta", "Ta", "Ta", "P", "P", "P", "P", "Ga", "Ga", "Ga", "In", "In", "P", "In", "P", "P", "P", "P", "P", "Ga", "Ga", "Ga", "In", "In", "In", "P", "P", "P", "Ga", "P", "Ga", "P", "Ga", "P", "P", "In", "P", "In", "P", "In", "Ga", "P", "Ga", "P", "Ga", "P", "P", "In", "P", "In", "P", "In", "Ga", "P", "Ga", "P", "Ga", "P", "P", "In", "P", "In", "P", "In", "Ga", "P", "Ga", "P", "Ga", "P", "P", "P", "P", "In", "In", "In", "Ga", "Ga", "Ga", "P", "P", "P", "P", "P", "In", "P", "In", "In", "In", "Ga", "Ga", "P", "P", "P", "P", "Ta", "Ta", "Ta", "Ta", "Ta", "Ta", "Ta", "Ta", "C", "C", "C", "C", "C", "C", "C", "C", "Ta", "Ta", "Ta", "Ta", "Ta", "Ta", "Ta", "Ta", "Ta", "Ta", "Ta", "Ta", "Ta", "Ta", "Ta", "Ta", "C", "C", "C", "C", "C", "C", "C", "C", "Ta", "Ta", "Ta", "Ta", "Ta", "Ta", "Ta", "Ta"], "cartesian_positions_angstrom": [[-8.006, 1.851, -18.704], [-9.509, 4.715, -18.711], [-6.504, 4.718, -18.715], [-11.026, 1.868, -18.678], [-4.988, 1.873, -18.685], [-0.516, 4.76, -18.641], [-3.497, 4.763, -18.648], [-2.006, 1.884, -18.62], [-8.007, 5.67, -17.486], [-9.511, 2.804, -17.487], [-6.504, 2.81, -17.49], [-11.012, 5.685, -17.442], [-5.004, 5.69, -17.447], [-0.493, 2.85, -17.413], [-3.518, 2.852, -17.415], [-2.006, 5.714, -17.366], [-8.009, 3.757, -16.266], [-10.986, 3.782, -16.237], [-9.503, 0.928, -16.235], [-6.51, 0.932, -16.237], [-5.031, 3.79, -16.238], [-2.007, 3.801, -16.167], [-0.461, 1.005, -16.112], [-3.548, 1.007, -16.114], [-10.824, 2.107, -14.424], [-5.188, 2.11, -14.427], [-8.007, 1.91, -14.379], [-2.004, 1.938, -14.357], [-8.0, 5.219, -14.126], [-0.524, 4.887, -14.122], [-3.472, 4.89, -14.122], [-10.049, 2.835, -12.07], [-5.956, 2.837, -12.07], [-8.003, 4.384, -11.944], [-2.001, 2.747, -11.911], [-0.054, 4.384, -11.9], [-3.946, 4.386, -11.901], [-10.006, 1.292, -10.052], [-6.0, 1.292, -10.052], [-2.0, 1.259, -9.921], [-8.003, 5.712, -9.996], [-0.005, 5.712, -9.954], [-3.996, 5.712, -9.954], [-9.992, 2.837, -8.029], [-6.015, 2.837, -8.029], [-2.001, 2.882, -7.983], [-8.004, 4.406, -8.001], [-11.987, 4.393, -7.982], [-4.02, 4.393, -7.982], [-8.004, 0.0, -6.003], [-10.005, 1.308, -6.003], [-4.002, 0.0, -6.003], [-6.003, 1.308, -6.003], [0.0, 0.0, -6.003], [-2.001, 1.308, -6.003], [-8.004, 4.406, -4.002], [-10.005, 2.857, -4.002], [-4.002, 4.406, -4.002], [-6.003, 2.857, -4.002], [0.0, 4.406, -4.002], [-2.001, 2.857, -4.002], [-8.004, 0.0, -2.001], [-10.005, 1.308, -2.001], [-4.002, 0.0, -2.001], [-6.003, 1.308, -2.001], [0.0, 0.0, -2.001], [-2.001, 1.308, -2.001], [-8.004, 4.406, 0.0], [-10.005, 2.857, 0.0], [-4.002, 4.406, 0.0], [-6.003, 2.857, 0.0], [0.0, 4.406, 0.0], [-2.001, 2.857, 0.0], [-8.004, 0.0, 2.001], [-10.005, 1.308, 2.001], [-4.002, 0.0, 2.001], [-6.003, 1.308, 2.001], [0.0, 0.0, 2.001], [-2.001, 1.308, 2.001], [-8.004, 4.406, 4.002], [-10.005, 2.857, 4.002], [-4.002, 4.406, 4.002], [-6.003, 2.857, 4.002], [0.0, 4.406, 4.002], [-2.001, 2.857, 4.002], [-8.004, 0.0, 6.003], [-10.005, 1.308, 6.003], [-4.002, 0.0, 6.003], [-6.003, 1.308, 6.003], [0.0, 0.0, 6.003], [-2.001, 1.308, 6.003], [-7.998, 4.362, 7.955], [-0.03, 4.385, 7.97], [-3.984, 4.398, 8.012], [-10.024, 2.858, 8.003], [-5.977, 2.85, 8.006], [-2.014, 2.804, 8.068], [-7.994, 5.68, 9.907], [-0.018, 5.686, 9.951], [-4.003, 5.682, 10.026], [-9.998, 1.22, 9.944], [-6.004, 1.248, 9.973], [-2.014, 1.291, 10.134], [-11.982, 4.243, 11.796], [-8.004, 4.373, 11.862], [-9.931, 2.732, 11.921], [-4.077, 4.376, 12.012], [-6.044, 2.771, 11.952], [-2.054, 2.758, 12.273], [-11.211, 5.098, 13.988], [-7.921, 5.012, 14.102], [-4.76, 5.038, 14.154], [-6.396, 2.043, 14.398], [-9.568, 2.053, 14.394], [-3.377, 1.885, 14.461], [-0.588, 1.943, 14.457], [-6.452, 5.912, 16.167], [-7.969, 2.995, 16.143], [-9.467, 5.918, 16.178], [-4.945, 3.007, 16.205], [-11.002, 3.001, 16.219], [-1.975, 3.019, 16.296], [-3.431, 5.884, 16.326], [-0.52, 5.91, 16.354], [-7.966, 1.147, 17.422], [-6.466, 3.999, 17.414], [-9.476, 4.004, 17.415], [-4.958, 1.143, 17.475], [-10.985, 1.149, 17.48], [-0.468, 4.001, 17.517], [-3.478, 3.995, 17.522], [-1.974, 1.171, 17.568], [-7.969, 4.94, 18.657], [-6.482, 2.092, 18.674], [-9.46, 2.097, 18.672], [-10.954, 4.957, 18.7], [-4.992, 4.948, 18.706], [-1.972, 4.959, 18.774], [-3.485, 2.109, 18.745], [-0.457, 2.118, 18.752], [-3.482, 0.322, 21.149], [-1.972, 3.184, 21.159], [-6.475, 0.326, 21.121], [-4.979, 3.181, 21.141], [-9.46, 0.328, 21.11], [-7.967, 3.182, 21.116], [-0.461, 0.329, 21.142], [-10.962, 3.19, 21.13], [-4.978, 1.278, 22.382], [-3.478, 4.134, 22.388], [-7.968, 1.284, 22.366], [-6.475, 4.135, 22.376], [-10.964, 1.283, 22.367], [-9.461, 4.143, 22.361], [-1.971, 1.279, 22.383], [-0.463, 4.134, 22.376], [-3.482, 2.233, 23.627], [-1.972, 5.085, 23.61], [-6.475, 2.233, 23.632], [-4.982, 5.09, 23.626], [-9.459, 2.241, 23.61], [-7.968, 5.094, 23.615], [-0.461, 2.229, 23.604], [-10.962, 5.092, 23.601]]}}], "notes_on_the_results": {"notes": ["in cells 1 and 3 the two interfaces together are rich in the semiconductor's anions, as the search could choose among a face's endings and add atoms; a real contact with fewer to draw on could have another barrier", "the search could add or remove atoms at the chemical potentials given, as if from a reservoir, and the interface energy includes what that gained; had the two crystals been their only source, with pure elements left over or the alloy's proportions shifted, the same cells would give 1.17 J/m², or less if those elements reacted in turn"]}, "run_times": ["structure search with the learned potential PET-MAD, 8 runs (91 to 222 atoms): 353 to 1,069 s each on 16 vCPUs (AMD EPYC, Intel Xeon).", "r²SCAN relaxation in our DFT code, 4 runs (164 to 222 atoms): 367 to 1,725 s each on 16 vCPUs (AMD EPYC, Intel Xeon).", "r²SCAN single point in our DFT code (194 atoms): 454 s on 60 vCPUs (AMD EPYC).", "r²SCAN single point in our DFT code, 2 runs (212 to 222 atoms): 127 to 160 s each on 60 vCPUs (AMD EPYC).", "r²SCAN single point in our DFT code (164 atoms): 235 s on 16 vCPUs (AMD EPYC)."]}